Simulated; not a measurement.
{"formula": "Cr(NH3)2F3", "space_group": "C2/m", "property": "relaxed structure and formation energy", "method": {"name": "r²SCAN+U+rVV10 (U = 1 eV on Cr)", "program": "dft", "known_error": "On molecular and organic crystals with hydrogen in our tests, none with a Hubbard U, it put 14 formation energies 0.1 eV per atom below their measured enthalpies, and made volumes 5% too small, on average. Its competing phases and elements may have used any of our builds. Put on one zero, their energies agreed within 0.13 meV per atom in nine of ten, but about one magnetic run in fifty ended in another state."}, "notes": ["A learned potential took the relaxation's first steps, and DFT finished it. No distortion of lower symmetry was looked for, except any that an order of spins or orbitals brings, so the crystal may be unstable against one.", "The hull is built from a list of measured and predicted phases of these elements, in the same method. Most of those were relaxed by a learned potential and then loosely by DFT, which in a few left the potential's cell as it was.", "The energies of the metals with a U, and of O₂, F₂ and Cl₂, each have a shift that is fitted to measured formation enthalpies.", "In our tests on fluorides of Cr and Co, the method favoured the metal's higher valence by about 0.2 eV per metal atom, which bears on the energy above the hull.", "The formation energy leaves out zero-point energy, which matters with so much hydrogen, and in our tests those of compounds rich in N–H bonds lay 0.06 to 0.19 eV per atom below their measured enthalpies.", "A label such as H1 counts that element's sites, in the structure's order.", "Our list of phases has no other structure of this formula, so none was compared.", "Its gap is called direct or indirect in the zone of the magnetic cell, which is twice as large as the crystal's primitive cell and folds its bands.", "In our tests on oxides, the gap in r²SCAN with a U missed measured ones by 0.5 eV on average, and was about as often too wide as too narrow.", "r²SCAN+U+rVV10 can choose the wrong magnetic order, or give one to a crystal that really has none."], "values": {"formation_energy_eV_per_atom": -1.343, "energy_above_hull_meV_per_atom": 3, "band_gap_eV": 3.53, "gap_is_direct": false, "least_direct_gap_eV": 3.55, "density_g_per_cm3": 2.45, "volume_Å3_per_atom": 8.09, "magnetic_order": "antiferromagnetic", "kind_of_order_is_decided_in_this_method": true, "net_moment_μB_per_formula_unit": 0.0, "dimensions_of_bonding": 1, "is_polar": false, "nearest_neighbours_Å": {"N–H": 1.02, "H–F": 1.87, "Cr–F": 1.89}, "neighbours": {"Cr": "4 F (2 at 1.89 and 2 at 1.95 Å) and 2 N at 2.06 Å [CrF₄N₂ octahedron]", "N": "3 H at 1.02 Å and 1 Cr at 2.06 Å", "H1": "1 N at 1.02 Å, facing 2 F at 2.44 Å (N–H···F 115°)", "H2": "1 N at 1.02 Å, facing 1 F at 1.87 Å (N–H···F 165°)", "F1": "2 Cr at 1.95 Å (180° apart)", "F2": "2 H at 1.87 Å (bonded to other atoms) and 1 Cr at 1.89 Å"}, "shortest_distances_of_other_pairs_Å": {"Cr–Cr": 3.89}, "lowest_mixture_of_other_formulas": [{"formula": "Cr(NH3)3F3", "space_group": "P-1", "share_of_atoms": 0.667, "formation_energy_eV_per_atom": -1.13, "structure_is_by_analogy": true}, {"formula": "Cr(NH3)F3", "space_group": "Aem2", "share_of_atoms": 0.333, "formation_energy_eV_per_atom": -1.776, "structure_is_by_analogy": true}], "energy_above_that_mixture_meV_per_atom": 3}, "structure": {"cell": {"a": 9.836, "b": 3.895, "c": 6.816, "beta": 131.95}, "sites": [["Cr", "2a", 0, 0, 0], ["N", "4i", 0.2819, 0, 0.2866], ["H", "4i", 0.3317, 0, 0.474], ["H", "8j", 0.1613, 0.292, 0.7271], ["F", "2b", 0, 0.5, 0], ["F", "4i", 0.015, 0, 0.738]], "relaxed_in": "r²SCAN+U+rVV10 (U = 1 eV on Cr)", "before_relaxation": {"source": "a calculated one, made by putting other elements into a structure from the Materials Project or the Crystallography Open Database and relaxing it with the learned potential PET-OMat", "space_group": "C2/m", "cell": {"a": 9.852, "b": 3.983, "c": 7.235, "beta": 130.78}, "sites": [["Cr", "2a", 0, 0, 0], ["N", "4i", 0.2807, 0, 0.2675], ["H", "4i", 0.3221, 0, 0.439], ["H", "8j", 0.1612, 0.2949, 0.744], ["F", "2b", 0, 0.5, 0], ["F", "4i", 0.0172, 0, 0.7491]]}}, "notes_on_the_results": {"notes": ["Through its 2 N and 4 F, Cr shares corners with 2 Cr (Cr–F–Cr 180°).", "The strongest bonds, judged by their lengths, form chains, and the shortest contact between those is H–F at 1.87 Å. Between atoms other than H it is N–F at 2.87 Å.", "The formation energy is relative to Cr's fitted energy, N₂ molecules, H₂ molecules and F₂'s fitted energy.", "Occupations of the d shells' natural orbitals, out of 1 for each spin, with U = 1 eV on Cr: Cr, majority 0.98 × 2, 0.97, 0.32, 0.22 and minority 0.25, 0.18, 0.09, 0.07, 0.05."]}, "run_times": {"relaxation_and_ground_state": ["r²SCAN+U+rVV10 single point, 5 runs (12 atoms): from 6 s (96 k-points, light settings) to 18 s (144 k-points, spin-polarised, light settings) on 4 vCPUs, summing to 62 s.", "r²SCAN+U+rVV10 single point, 12 runs (spin-polarised, light settings): from 4 s (24 atoms, 72 k-points) to 8 s (24 atoms, 144 k-points) on 16 vCPUs, summing to 66 s.", "r²SCAN+U+rVV10 relaxation, 7 runs (spin-polarised): from 4 s (12 atoms, 96 k-points, 2 steps) to 27 s (24 atoms, 210 k-points, 4 steps) on 16 vCPUs, summing to 88 s.", "r²SCAN+U+rVV10 single point with band energies, 2 runs (24 atoms, 210 k-points, spin-polarised): 18 s (bands at 60 k-points) and 21 s (bands at 185 k-points) on 16 vCPUs (AMD EPYC).", "Together these used 56 vCPU-minutes."]}}